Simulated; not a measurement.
{"property": "hyperfine couplings of a paramagnetic defect, as ESR and ENDOR would see them", "host": "wurtzite AlN", "formula": "AlN", "defect": "Be on a site of Al next to Sc on a site of Al", "symbol": "Be_Al–Sc_Al", "charge": 0, "spin_S": "1/2", "method": "Every coupling is calculated by DFT, and not measured, in the plane-wave PAW program VASP 6.6.1 (a patched build), with the tensors as in Szász, Hornos, Marsman and Gali (Phys. Rev. B 88, 075202). Each is under its method's name: the screened hybrid HSE06; DD-PBE0, an unscreened hybrid with a share of 1/ε∞ = 0.236 of exact exchange (with ε∞ from r²SCAN in our DFT code); the meta-GGA r²SCAN; or the GGA PBEsol. With less exact exchange a trapped carrier tends to spread further. The cell has 160 sites, on r²SCAN's lattice from our DFT code, with the Γ point alone, a cutoff of 400 eV and the PAW files Al_GW, Be_sv, N and Sc_sv. The starting structure and the spin came from an earlier search over sites, shapes and spins, in r²SCAN and HSE06 in our DFT code. HSE06 relaxed it at that spin, aiming at forces under 0.05 eV/Å. Each method was then made self-consistent at that one structure and spin, from HSE06's orbitals. To show the one k-point's error, which is probably smaller in the hybrids, PBEsol was also run on a 2×2×2 Monkhorst–Pack mesh. The contact term includes VASP's perturbative term for the core's polarisation at N and Sc, which VASP finds with a GGA's potential in every method. It leaves out the frozen core's polarisation at Al. The calculation is scalar-relativistic, with no spin–orbit coupling, and so has no g shift and no orbital term. It has no vibrations either. Nuclear spins, moments and abundances are from EasySpin's table, after Stone (IAEA INDC(NDS)-0658 and 0650).", "lab_check": "For nuclei other than transition-metal guests' own, the method passed its check against 73 measured couplings of 45 centres: HSE06's median error in a coupling's size was 7%, with 65 within 30%. DD-PBE0's was 7%, r²SCAN's 10% and PBEsol's 19%. HSE06's median error in 16 measured quadrupole couplings' sizes was 8%, and 58 of 71 centres had the point group of their source's model. Signs weren't checked, and many of the measured values were read from abstracts or from others' tables. Another 8 measured centres have no finished calculation.", "known_error": "In tests in HSE06 on a few centres, the largest coupling of the atom with the most spin changed by up to 7% in a cell twice as large (5 centres, in SiC, AlN, Si₃N₄ and HfO₂), by up to 3% with a higher cutoff and finer grids (9 centres), and by under 1% when relaxed further (10). In the first two of those tests, weaker couplings changed by up to 11% and 6%. All of those were at the Γ point. For five more centres in smaller cells of InGaZnO₄, In₂O₃ and ZnO, three of them at a mean-value point, the higher cutoff and finer grids changed none by over 4%. In narrower gaps the spin reaches further, and the errors are larger: for Se⁺ in Si, in PBEsol, 512 sites on a mesh changed the nearest Si's coupling by about 20%, and a weaker one by over a factor of two. Each PAW file was tested on a few small radicals or free ions, against all-electron X2C in PySCF in the same functional, with the coupling's operator by our own code. Each isotope below has VASP's error in a for the worst test with s-like spin, and for the worst with pure p or d spin, whose a comes from polarisation alone, where there was such a test. Those errors are percentages of the all-electron HSE06 value, and a positive one lies on the side away from zero. With p or d spin, much of r²SCAN's and PBEsol's difference from HSE06 in a is this error in the core's treatment, so b and the atoms' spins compare the functionals more fairly. The field gradients weren't tested in that way. Quadrupole couplings of B, Zn, Ga, Ge and In may be somewhat off. Searching 61 defects again, with three times the random moves, found a lower state at 7 of their 183 stable charges (4%).", "definitions": "Couplings are for H = S·A·I, with the state's whole spin S, and include the sign of the isotope's magnetic moment. The isotropic part a is the contact term. The axial part b is half of the dipolar principal value of largest size, so an axial tensor has a + 2b along its axis and a − b across it. At g = 2, 28.0 MHz splits a line by 1 mT. Vzz is the electric field gradient's principal value of largest size, and η is |Vxx − Vyy|/|Vzz|. In the methods other than HSE06, b and Vzz are from the principal values whose axes lie nearest to HSE06's. An atom's spin is the net spin, in electrons, of all the space that is nearer to it than to any other atom, so a vacancy's is shared among its neighbours. The parts by angular momentum are those within its PAW sphere, which misses much of a diffuse orbital and can take in some of a neighbour's. Places are in Å from the defect's middle. They and the axes are in the Cartesian frame of the primitive cell below. A small v is a vacancy.", "notes": ["The quadrupole coupling of Al may be somewhat too small, through its PAW file.", "The quadrupole coupling of Be may be somewhat too large, through its PAW file.", "In r²SCAN the a of Be is a little rough. "], "structure_in_HSE06": {"in_words": "One Sc lies on a 4-fold site of Al, with 4 N at 2.04 to 2.08 Å. One Be lies 0.45 Å from a 4-fold site of Al, with 3 N at 1.68 to 1.74 Å. Those two atoms are 3.13 Å apart.", "atoms_as_element_x_y_z_spin": ["Sc 1.55 0.01 0.19 0.00", "Be -1.55 -0.01 -0.19 0.01", "N -0.16 -0.93 -0.38 0.02", "N -3.02 -0.85 -0.33 0.02", "N -1.49 1.72 -0.33 0.02", "N 1.61 1.97 -0.38 0.00", "N 3.28 -0.96 -0.38 0.00", "N 1.61 0.01 2.27 0.00", "N -1.50 0.01 2.42 0.77"]}, "spin_on_all_atoms_by_element": {"HSE06": {"Al": 0.01, "Be": 0.01, "N": 0.99, "Sc": 0.0}, "DD-PBE0": {"Al": 0.01, "Be": 0.01, "N": 0.99, "Sc": 0.0}, "r²SCAN": {"Al": 0.0, "Be": 0.0, "N": 0.99, "Sc": 0.0}, "PBEsol": {"Al": 0.02, "Be": 0.01, "N": 0.97, "Sc": 0.0}, "PBEsol on the mesh": {"Al": 0.02, "Be": 0.01, "N": 0.97, "Sc": 0.0}}, "isotopes": {"⁹Be": {"I": "3/2", "γ/2π_MHz/T": -5.983, "Q_barn": 0.0529, "natural_abundance_percent": 100.0, "tests_on_radicals": {"with s-like spin": {"all_electron_a_in_HSE06_MHz": -180, "VASP's_error_percent": {"HSE06": 0, "r²SCAN": -8, "PBEsol": 1}}, "VASP's_error_in_b_in_HSE06_percent": -4}}, "⁴⁵Sc": {"I": "7/2", "γ/2π_MHz/T": 10.359, "Q_barn": -0.22, "natural_abundance_percent": 100.0, "tests_on_radicals": {"with pure d spin": {"all_electron_a_in_HSE06_MHz": -230, "VASP's_error_percent": {"HSE06": 3, "r²SCAN": -24, "PBEsol": 4}}, "with s-like spin": {"all_electron_a_in_HSE06_MHz": 1569, "VASP's_error_percent": {"HSE06": -4, "r²SCAN": 1, "PBEsol": -4}}, "VASP's_error_in_b_in_HSE06_percent": 13}}, "¹⁴N": {"I": "1", "γ/2π_MHz/T": 3.078, "Q_barn": 0.02044, "natural_abundance_percent": 99.632, "tests_on_radicals": {"with s-like spin": {"all_electron_a_in_HSE06_MHz": 127, "VASP's_error_percent": {"HSE06": 2, "r²SCAN": 13, "PBEsol": 5}}, "with pure p spin": {"all_electron_a_in_HSE06_MHz": 26.2, "VASP's_error_percent": {"HSE06": 6, "r²SCAN": 67, "PBEsol": 22}}, "VASP's_error_in_b_in_HSE06_percent": 3}}, "²⁷Al": {"I": "5/2", "γ/2π_MHz/T": 11.103, "Q_barn": 0.1466, "natural_abundance_percent": 100.0, "tests_on_radicals": {"with s-like spin": {"all_electron_a_in_HSE06_MHz": 640, "VASP's_error_percent": {"HSE06": -1, "r²SCAN": -5, "PBEsol": 0}}, "with pure p spin": {"all_electron_a_in_HSE06_MHz": -118, "VASP's_error_percent": {"HSE06": 4, "r²SCAN": 11, "PBEsol": -4}}, "VASP's_error_in_b_in_HSE06_percent": 0}}}, "about_the_shells": "No symmetry was imposed on the runs. The approximate point group has those of the crystal's operations that keep the nearby atoms within 0.07 Å (0.2 Å in a flexible network, if its bonds match), and the main spins and their couplings within 15%, in HSE06 or on a mesh if one was run. Spins and tensors are averaged over it, since the supercell and its k-point often have less symmetry than the defect. Where they split like nuclei by more than that, the group found is too low. A shell is the nuclei of one element that lie about as far from the defect's middle and whose principal values match within about 5% of the largest, by symmetry or by chance. Its values are their mean, and its place, neighbours and axis are those of one of them. Only the defect's own atoms, those with the most spin and the most strongly coupled are given, and none that lies nearly as close to the defect's image in the next cell. The values are for one frozen structure, whose spin can be gathered on fewer atoms than ESR finds. A real centre that hops or tunnels between like distortions shows their average, and one on another of the host's sites may differ.", "approximate_point_group": "C1", "shells": [{"nucleus": "⁹Be", "count": 1, "role": "the defect's own", "place_Å": "-1.55 -0.01 -0.19", "from_the_nearest_atom_with_the_most_spin_Å": 2.6, "neighbours": "3 N at 1.68 to 1.74 Å", "spin_on_each_atom": {"HSE06": 0.006, "DD-PBE0": 0.006, "r²SCAN": 0.003, "PBEsol": 0.007, "PBEsol on the mesh": 0.007}, "spin_in_its_sphere_in_HSE06": {"s": -0.001, "p": -0.002}, "isotropic_a_MHz": {"HSE06": 1.03, "DD-PBE0": 0.98, "r²SCAN": 1.29, "PBEsol": -0.97, "PBEsol on the mesh": -0.89}, "axial_b_MHz": {"HSE06": -0.56, "DD-PBE0": -0.55, "r²SCAN": -0.48, "PBEsol": -0.38, "PBEsol on the mesh": -0.39}, "principal_values_in_HSE06_MHz": [1.59, 1.59, -0.08], "axis_of_b_in_HSE06": "0.04 0.00 1.00", "quadrupole_coupling_eQVzz/h_MHz": {"HSE06": 2.03, "DD-PBE0": 2.03, "r²SCAN": 1.96, "PBEsol": 1.9, "PBEsol on the mesh": 1.9}, "η_in_HSE06": 0.01}, {"nucleus": "⁴⁵Sc", "count": 1, "role": "the defect's own", "place_Å": "1.55 0.01 0.19", "from_the_nearest_atom_with_the_most_spin_Å": 3.78, "neighbours": "4 N at 2.04 to 2.08 Å", "spin_on_each_atom": {"HSE06": -0.001, "DD-PBE0": -0.001, "r²SCAN": -0.001, "PBEsol": 0.0, "PBEsol on the mesh": 0.0}, "spin_in_its_sphere_in_HSE06": {"d": -0.001}, "isotropic_a_MHz": {"HSE06": -0.21, "DD-PBE0": -0.15, "r²SCAN": -0.11, "PBEsol": -0.07, "PBEsol on the mesh": -0.04}, "core's_part_of_a_in_HSE06_MHz": 0.08, "axial_b_MHz": {"HSE06": 0.43, "DD-PBE0": 0.44, "r²SCAN": 0.52, "PBEsol": 0.73, "PBEsol on the mesh": 0.68}, "principal_values_in_HSE06_MHz": [-0.67, 0.65, -0.61], "axis_of_b_in_HSE06": "0.79 0.15 -0.59", "quadrupole_coupling_eQVzz/h_MHz": {"HSE06": -11.0, "DD-PBE0": -11.0, "r²SCAN": -10.9, "PBEsol": -10.8, "PBEsol on the mesh": -10.7}, "η_in_HSE06": 0.81}, {"nucleus": "¹⁴N", "count": 1, "role": "the one with the most spin in HSE06", "place_Å": "-1.50 0.01 2.42", "neighbours": "3 Al at 1.88 to 1.89 Å", "spin_on_each_atom": {"HSE06": 0.771, "DD-PBE0": 0.768, "r²SCAN": 0.733, "PBEsol": 0.613, "PBEsol on the mesh": 0.622}, "spin_in_its_sphere_in_HSE06": {"s": 0.018, "p": 0.491}, "isotropic_a_MHz": {"HSE06": 22.8, "DD-PBE0": 22.3, "r²SCAN": 43.6, "PBEsol": 15.7, "PBEsol on the mesh": 16.1}, "core's_part_of_a_in_HSE06_MHz": -35.3, "axial_b_MHz": {"HSE06": 35.6, "DD-PBE0": 35.5, "r²SCAN": 34.5, "PBEsol": 28.2, "PBEsol on the mesh": 28.6}, "principal_values_in_HSE06_MHz": [93.9, -12.8, -12.8], "axis_of_b_in_HSE06": "-0.02 0.01 1.00", "quadrupole_coupling_eQVzz/h_MHz": {"HSE06": 5.68, "DD-PBE0": 5.68, "r²SCAN": 5.39, "PBEsol": 4.52, "PBEsol on the mesh": 4.58}, "η_in_HSE06": 0.01}, {"nucleus": "²⁷Al", "count": 1, "place_Å": "-1.50 1.86 2.76", "from_the_nearest_atom_with_the_most_spin_Å": 1.88, "neighbours": "4 N at 1.87 to 1.90 Å", "spin_on_each_atom": {"HSE06": -0.002, "DD-PBE0": -0.002, "r²SCAN": -0.003, "PBEsol": 0.0, "PBEsol on the mesh": 0.0}, "spin_in_its_sphere_in_HSE06": {"s": -0.003, "p": -0.005, "d": 0.004}, "isotropic_a_MHz": {"HSE06": -27.7, "DD-PBE0": -27.5, "r²SCAN": -27.7, "PBEsol": -21.9, "PBEsol on the mesh": -21.8}, "axial_b_MHz": {"HSE06": 1.04, "DD-PBE0": 1.04, "r²SCAN": 0.77, "PBEsol": 0.76, "PBEsol on the mesh": 0.81}, "principal_values_in_HSE06_MHz": [-29.2, -28.4, -25.6], "axis_of_b_in_HSE06": "0.01 1.00 0.01", "quadrupole_coupling_eQVzz/h_MHz": {"HSE06": 5.0, "DD-PBE0": 5.0, "r²SCAN": 4.79, "PBEsol": 4.78, "PBEsol on the mesh": 4.78}, "η_in_HSE06": 0.28}, {"nucleus": "²⁷Al", "count": 1, "place_Å": "-3.10 -0.91 2.76", "from_the_nearest_atom_with_the_most_spin_Å": 1.88, "neighbours": "4 N at 1.87 to 1.90 Å", "spin_on_each_atom": {"HSE06": -0.001, "DD-PBE0": -0.001, "r²SCAN": -0.003, "PBEsol": 0.001, "PBEsol on the mesh": 0.0}, "spin_in_its_sphere_in_HSE06": {"s": -0.003, "p": -0.005, "d": 0.004}, "isotropic_a_MHz": {"HSE06": -27.6, "DD-PBE0": -27.4, "r²SCAN": -27.5, "PBEsol": -21.5, "PBEsol on the mesh": -21.8}, "axial_b_MHz": {"HSE06": 1.08, "DD-PBE0": 1.08, "r²SCAN": 0.8, "PBEsol": 0.81, "PBEsol on the mesh": 0.84}, "principal_values_in_HSE06_MHz": [-29.1, -28.3, -25.5], "axis_of_b_in_HSE06": "0.87 0.50 0.00", "quadrupole_coupling_eQVzz/h_MHz": {"HSE06": 5.02, "DD-PBE0": 5.03, "r²SCAN": 4.81, "PBEsol": 4.8, "PBEsol on the mesh": 4.78}, "η_in_HSE06": 0.23}, {"nucleus": "²⁷Al", "count": 1, "place_Å": "0.10 -0.93 2.80", "from_the_nearest_atom_with_the_most_spin_Å": 1.89, "neighbours": "4 N at 1.86 to 1.89 Å", "spin_on_each_atom": {"HSE06": -0.001, "DD-PBE0": -0.001, "r²SCAN": -0.003, "PBEsol": 0.001, "PBEsol on the mesh": 0.0}, "spin_in_its_sphere_in_HSE06": {"s": -0.003, "p": -0.005, "d": 0.004}, "isotropic_a_MHz": {"HSE06": -26.8, "DD-PBE0": -26.6, "r²SCAN": -26.7, "PBEsol": -20.7, "PBEsol on the mesh": -21.2}, "axial_b_MHz": {"HSE06": 1.03, "DD-PBE0": 1.03, "r²SCAN": 0.76, "PBEsol": 0.79, "PBEsol on the mesh": 0.82}, "principal_values_in_HSE06_MHz": [-28.2, -27.5, -24.7], "axis_of_b_in_HSE06": "0.87 -0.49 0.02", "quadrupole_coupling_eQVzz/h_MHz": {"HSE06": 4.26, "DD-PBE0": 4.25, "r²SCAN": 3.98, "PBEsol": 3.84, "PBEsol on the mesh": 3.82}, "η_in_HSE06": 0.3}, {"nucleus": "¹⁴N", "count": 1, "place_Å": "-3.06 -0.89 4.66", "from_the_nearest_atom_with_the_most_spin_Å": 2.87, "neighbours": "4 Al at 1.89 to 1.90 Å", "spin_on_each_atom": {"HSE06": 0.044, "DD-PBE0": 0.044, "r²SCAN": 0.05, "PBEsol": 0.058, "PBEsol on the mesh": 0.058}, "spin_in_its_sphere_in_HSE06": {"s": 0.002, "p": 0.033}, "isotropic_a_MHz": {"HSE06": 3.88, "DD-PBE0": 3.81, "r²SCAN": 4.83, "PBEsol": 2.69, "PBEsol on the mesh": 2.57}, "core's_part_of_a_in_HSE06_MHz": -2.38, "axial_b_MHz": {"HSE06": 2.56, "DD-PBE0": 2.57, "r²SCAN": 2.85, "PBEsol": 3.06, "PBEsol on the mesh": 3.08}, "principal_values_in_HSE06_MHz": [8.99, 1.34, 1.3], "axis_of_b_in_HSE06": "-0.51 -0.30 0.80", "quadrupole_coupling_eQVzz/h_MHz": {"HSE06": 0.17, "DD-PBE0": 0.17, "r²SCAN": 0.2, "PBEsol": 0.27, "PBEsol on the mesh": 0.25}, "η_in_HSE06": 0.65}, {"nucleus": "¹⁴N", "count": 1, "place_Å": "-1.50 1.81 4.66", "from_the_nearest_atom_with_the_most_spin_Å": 2.88, "neighbours": "4 Al at 1.89 to 1.90 Å", "spin_on_each_atom": {"HSE06": 0.043, "DD-PBE0": 0.044, "r²SCAN": 0.049, "PBEsol": 0.058, "PBEsol on the mesh": 0.056}, "spin_in_its_sphere_in_HSE06": {"s": 0.002, "p": 0.032}, "isotropic_a_MHz": {"HSE06": 3.8, "DD-PBE0": 3.73, "r²SCAN": 4.76, "PBEsol": 2.67, "PBEsol on the mesh": 2.5}, "core's_part_of_a_in_HSE06_MHz": -2.36, "axial_b_MHz": {"HSE06": 2.53, "DD-PBE0": 2.54, "r²SCAN": 2.83, "PBEsol": 3.07, "PBEsol on the mesh": 2.98}, "principal_values_in_HSE06_MHz": [8.85, 1.29, 1.25], "axis_of_b_in_HSE06": "0.00 0.59 0.80", "quadrupole_coupling_eQVzz/h_MHz": {"HSE06": 0.2, "DD-PBE0": 0.2, "r²SCAN": 0.24, "PBEsol": 0.31, "PBEsol on the mesh": 0.26}, "η_in_HSE06": 0.54}], "agreement_between_methods": {"about": "Each is against HSE06. The overlap is 1 − Σ|s − s′|/Σ(|s| + |s′|) over all atoms, and is 1 where their spins are the same. The counts and the mean are over the shells above that have a principal value of 5 MHz or more in HSE06, and the mean is of the changes' sizes, in the principal value whose axis lies nearest to that of HSE06's largest. DD-PBE0 has nearly HSE06's share of exact exchange in this host, so their agreement is little test.", "DD-PBE0": {"overlap_of_the_atoms'_spins": 1.0, "shells_with_the_same_sign_of_a": "6 of 6", "same_strongest_shell": true, "mean_change_in_the_largest_principal_value_percent": 1}, "r²SCAN": {"overlap_of_the_atoms'_spins": 0.95, "shells_with_the_same_sign_of_a": "6 of 6", "same_strongest_shell": true, "mean_change_in_the_largest_principal_value_percent": 10}, "PBEsol": {"overlap_of_the_atoms'_spins": 0.84, "shells_with_the_same_sign_of_a": "6 of 6", "same_strongest_shell": true, "mean_change_in_the_largest_principal_value_percent": 16}}, "host_crystal": {"space_group": "P6_3mc", "primitive_cell_Å": ["3.1071 0.0000 0.0000", "-1.5536 2.6908 0.0000", "0.0000 0.0000 4.9789"], "supercell_matrix": [[-4, 0, 0], [1, -2, 2], [2, 5, 0]], "nearest_image_Å": 12.4}, "run_times": ["a rough start in PBEsol or PBEsol+U, an HSE06 relaxation, and the couplings in HSE06 and then in the three other methods, and in PBEsol on a mesh, in VASP (160 atoms): 4,758 s on 16 vCPUs (AMD EPYC)."]}